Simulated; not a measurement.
{"material": "amorphous Al₀.₆Er₀.₄O₁.₅ on GaN", "family": "amorphous insulators on GaN and silicon carbide", "design": {"channel": "GaN", "host": "Al", "guest": "Er", "share": 0.4, "nitrogen": 0}, "what": "one periodic stack of amorphous Al₀.₆Er₀.₄O₁.₅ and GaN(0001), with two interfaces", "formula": "Al29Er19Ga120H18N120O81", "method": "Quenched from the melt with the learned potential PET-MAD, and partly relaxed in r²SCAN (our DFT code) with the channel's inner planes held. The barriers use this stack's line-up, HSE06 edges for the channel, and dielectric-dependent PBE0 edges for the vibrating glass. The channel is two mirrored halves, whose backs are capped with hydrogen and face each other across a gap.", "check_against_measurements": {"summary": "Barriers for holes were compared with 18 photoemission values from three groups, mostly of simple oxides on GaN. A change of insulator within one group's values was 0.63 eV off, against 1.03 eV for predicting no change, but among the metal oxides alone it was hardly better than predicting no change. Barriers for electrons failed the same check (1.6 eV off, no better than no change), and oxynitrides, the interface's own dipole and the other properties are unchecked.", "properties": {"barrier for holes": {"bar": "missed, with an error in a change of 0.63 eV, where 0.5 was allowed and predicting no change gives 1.03", "least_change_taken_as_resolved": "0.65 eV"}}, "failed": {"barrier for electrons": "an error in a change of 1.63 eV, against a bar of 0.50 and 1.60 for predicting no change"}}, "known_limit": "Against 12 measured cases on GaN and SiC, ten of this method's conduction edges were within about 0.8 eV, as often high as low. MgO's was about 3 eV too low, and that of an oxide of Al and Ti 1.5 eV too high. So a change in the barrier for electrons between insulators was no better than predicting none. Where our DFT code holds a lanthanide's 4f shell in the core, it uses pslibrary's PAW files with an added f projector. That projector was set by agreement with VASP, so a repeat in VASP isn't wholly independent.", "caveats": ["The learned potential treated Er as Y. DFT has Er with its 4f shell in the core, so the edges leave out any 4f levels.", "By our own rule, a cell is partly crystallised if its cations' strongest Bragg peak is over half a perfect crystal's. Glassy ones have 0.15 to 0.4 of it, and some lie between.", "The hybrid's gaps of these glasses can miss those of real films by about 2 eV either way. Silica's is 9.9 eV against a measured 8.9 (Afanas'ev and Stesmans, 2000), and MgO's barriers on GaN are 2.3 eV for holes and 0.1 for electrons, against a measured 1.2 and 2.8 (Supardan and colleagues, 2019)."], "against_photoemission": "This very pair wasn't compared. In the check's Al₂O₃ on GaN, the insulator's conduction edge over the channel's valence edge is 0.13 eV above the median of 3 series of measurements (whose values span 0.8 eV), and the barrier for holes is within 0.1 eV of the median of 2 series of measurements (whose values span 0.8 eV). In the check's Al₀.₆₄Ti₀.₃₆O₁.₆₈ on GaN, the insulator's conduction edge over the channel's valence edge is 1.55 eV above one group's measured value, and the barrier for holes is 0.66 eV above one group's measured value. This design may miss by another amount.", "quench_ps": 13.8, "partly_crystallised": false, "strongest_bragg_peak_of_the_cations": 0.256, "barriers_ev": {"electrons": 1.791, "holes": 1.598}, "r2scan_gap_at_one_k_point_ev": 2.349, "largest_force_left_ev_angstrom": 0.109, "structure_from_learned_potential": {"lattice_angstrom": [[9.567, 5.524, 0.0], [-9.567, 5.524, 0.0], [0.0, 0.0, 46.315]], "sites_fractional": [["Ga", 0.0018, 0.4978, 0.603], ["Ga", 0.1718, 0.8341, 0.6063], ["Ga", 0.0067, 0.9998, 0.6053], ["Ga", 0.1752, 0.3338, 0.6062], ["Ga", 0.3322, 0.6623, 0.6075], ["Ga", 0.3378, 0.1662, 0.6045], ["Ga", 0.5023, 0.5079, 0.6053], ["Ga", 0.6794, 0.8407, 0.6074], ["Ga", 0.4997, 0.996, 0.6051], ["Ga", 0.6711, 0.3308, 0.604], ["Ga", 0.8354, 0.6649, 0.6072], ["Ga", 0.8401, 0.1646, 0.6051], ["N", 0.1698, 0.6675, 0.5923], ["N", 0.3351, 0.9981, 0.591], ["N", 0.1712, 0.1662, 0.5914], ["N", 0.3352, 0.5025, 0.5911], ["N", 0.503, 0.8283, 0.5937], ["N", 0.5048, 0.3372, 0.5927], ["N", 0.6733, 0.6722, 0.5923], ["N", 0.8423, 0.0026, 0.591], ["N", 0.6698, 0.1619, 0.592], ["N", 0.8358, 0.4998, 0.591], ["N", 0.0043, 0.8311, 0.5928], ["N", 0.0064, 0.3323, 0.5917], ["Ga", 0.168, 0.6675, 0.5498], ["Ga", 0.3331, 0.9994, 0.5493], ["Ga", 0.1668, 0.1667, 0.5496], ["Ga", 0.3333, 0.5006, 0.5496], ["Ga", 0.5005, 0.8317, 0.5507], ["Ga", 0.5004, 0.3342, 0.5499], ["Ga", 0.668, 0.6681, 0.5502], ["Ga", 0.8342, 0.9999, 0.5494], ["Ga", 0.6671, 0.1656, 0.5496], ["Ga", 0.8336, 0.5008, 0.5493], ["Ga", 0.0004, 0.8328, 0.5503], ["Ga", 0.0012, 0.3326, 0.5496], ["N", 0.0, 0.5, 0.5359], ["N", 0.1667, 0.8333, 0.5359], ["N", 0.0, 0.0, 0.5359], ["N", 0.1667, 0.3333, 0.5359], ["N", 0.3333, 0.6667, 0.5359], ["N", 0.3333, 0.1667, 0.5359], ["N", 0.5, 0.5, 0.5359], ["N", 0.6667, 0.8333, 0.5359], ["N", 0.5, 0.0, 0.5359], ["N", 0.6667, 0.3333, 0.5359], ["N", 0.8333, 0.6667, 0.5359], ["N", 0.8333, 0.1667, 0.5359], ["Ga", 0.0, 0.5, 0.4937], ["Ga", 0.1667, 0.8333, 0.4937], ["Ga", 0.0, 0.0, 0.4937], ["Ga", 0.1667, 0.3333, 0.4937], ["Ga", 0.3333, 0.6667, 0.4937], ["Ga", 0.3333, 0.1667, 0.4937], ["Ga", 0.5, 0.5, 0.4937], ["Ga", 0.6667, 0.8333, 0.4937], ["Ga", 0.5, 0.0, 0.4937], ["Ga", 0.6667, 0.3333, 0.4937], ["Ga", 0.8333, 0.6667, 0.4937], ["Ga", 0.8333, 0.1667, 0.4937], ["N", 0.1667, 0.6667, 0.4798], ["N", 0.3333, 1.0, 0.4798], ["N", 0.1667, 0.1667, 0.4798], ["N", 0.3333, 0.5, 0.4798], ["N", 0.5, 0.8333, 0.4798], ["N", 0.5, 0.3333, 0.4798], ["N", 0.6667, 0.6667, 0.4798], ["N", 0.8333, 1.0, 0.4798], ["N", 0.6667, 0.1667, 0.4798], ["N", 0.8333, 0.5, 0.4798], ["N", 0.0, 0.8333, 0.4798], ["N", 1.0, 0.3333, 0.4798], ["Ga", 0.1667, 0.6667, 0.4376], ["Ga", 0.3333, 1.0, 0.4376], ["Ga", 0.1667, 0.1667, 0.4376], ["Ga", 0.3333, 0.5, 0.4376], ["Ga", 0.5, 0.8333, 0.4376], ["Ga", 0.5, 0.3333, 0.4376], ["Ga", 0.6667, 0.6667, 0.4376], ["Ga", 0.8333, 1.0, 0.4376], ["Ga", 0.6667, 0.1667, 0.4376], ["Ga", 0.8333, 0.5, 0.4376], ["Ga", 0.0, 0.8333, 0.4376], ["Ga", 1.0, 0.3333, 0.4376], ["N", 0.0, 0.5, 0.4238], ["N", 0.1667, 0.8333, 0.4238], ["N", 0.0, 0.0, 0.4238], ["N", 0.1667, 0.3333, 0.4238], ["N", 0.3333, 0.6667, 0.4238], ["N", 0.3333, 0.1667, 0.4238], ["N", 0.5, 0.5, 0.4238], ["N", 0.6667, 0.8333, 0.4238], ["N", 0.5, 0.0, 0.4238], ["N", 0.6667, 0.3333, 0.4238], ["N", 0.8333, 0.6667, 0.4238], ["N", 0.8333, 0.1667, 0.4238], ["Ga", 0.0, 0.5, 0.3815], ["Ga", 0.1667, 0.8333, 0.3815], ["Ga", 0.0, 0.0, 0.3815], ["Ga", 0.1667, 0.3333, 0.3815], ["Ga", 0.3333, 0.6667, 0.3815], ["Ga", 0.3333, 0.1667, 0.3815], ["Ga", 0.5, 0.5, 0.3815], ["Ga", 0.6667, 0.8333, 0.3815], ["Ga", 0.5, 0.0, 0.3815], ["Ga", 0.6667, 0.3333, 0.3815], ["Ga", 0.8333, 0.6667, 0.3815], ["Ga", 0.8333, 0.1667, 0.3815], ["N", 0.1667, 0.6667, 0.3677], ["N", 0.3333, 1.0, 0.3677], ["N", 0.1667, 0.1667, 0.3677], ["N", 0.3333, 0.5, 0.3677], ["N", 0.5, 0.8333, 0.3677], ["N", 0.5, 0.3333, 0.3677], ["N", 0.6667, 0.6667, 0.3677], ["N", 0.8333, 1.0, 0.3677], ["N", 0.6667, 0.1667, 0.3677], ["N", 0.8333, 0.5, 0.3677], ["N", 0.0, 0.8333, 0.3677], ["N", 1.0, 0.3333, 0.3677], ["H", 0.3333, 1.0, 0.3457], ["H", 0.1667, 0.1667, 0.3457], ["H", 0.3333, 0.5, 0.3457], ["H", 0.5, 0.8333, 0.3457], ["H", 0.6667, 0.6667, 0.3457], ["H", 0.6667, 0.1667, 0.3457], ["H", 0.8333, 0.5, 0.3457], ["H", 0.0, 0.8333, 0.3457], ["H", 1.0, 0.3333, 0.3457], ["Ga", 0.0059, 0.5048, 0.0015], ["Ga", 0.1653, 0.8332, 0.9999], ["Ga", 0.0019, 0.0016, 0.0016], ["Ga", 0.1684, 0.3347, 0.0021], ["Ga", 0.3355, 0.6682, 0.998], ["Ga", 0.3343, 0.1698, 0.0002], ["Ga", 0.5075, 0.5045, 0.9976], ["Ga", 0.6677, 0.837, 0.9986], ["Ga", 0.4937, 0.9996, 0.0006], ["Ga", 0.6746, 0.3398, 0.0011], ["Ga", 0.836, 0.6712, 0.0018], ["Ga", 0.8354, 0.1712, 0.0015], ["N", 0.1722, 0.6708, 0.014], ["N", 0.3294, 0.0018, 0.0141], ["N", 0.1689, 0.1677, 0.0148], ["N", 0.3397, 0.5031, 0.0127], ["N", 0.4996, 0.8351, 0.0132], ["N", 0.5036, 0.3362, 0.0126], ["N", 0.6682, 0.6712, 0.0137], ["N", 0.835, 0.0029, 0.0135], ["N", 0.6637, 0.1673, 0.014], ["N", 0.8389, 0.5059, 0.0152], ["N", 0.0012, 0.8356, 0.0149], ["N", 0.0025, 0.3357, 0.0153], ["Ga", 0.1681, 0.6675, 0.0559], ["Ga", 0.3326, 0.0001, 0.0561], ["Ga", 0.1671, 0.1666, 0.0566], ["Ga", 0.3352, 0.5014, 0.0554], ["Ga", 0.4997, 0.833, 0.0555], ["Ga", 0.5004, 0.3342, 0.0556], ["Ga", 0.6663, 0.6672, 0.0558], ["Ga", 0.833, 0.9998, 0.0559], ["Ga", 0.6658, 0.1665, 0.0562], ["Ga", 0.8344, 0.501, 0.0567], ["Ga", 0.0004, 0.8334, 0.0566], ["Ga", 0.0003, 0.3336, 0.0568], ["N", 0.0, 0.5, 0.0699], ["N", 0.1667, 0.8333, 0.0699], ["N", 0.0, 0.0, 0.0699], ["N", 0.1667, 0.3333, 0.0699], ["N", 0.3333, 0.6667, 0.0699], ["N", 0.3333, 0.1667, 0.0699], ["N", 0.5, 0.5, 0.0699], ["N", 0.6667, 0.8333, 0.0699], ["N", 0.5, 0.0, 0.0699], ["N", 0.6667, 0.3333, 0.0699], ["N", 0.8333, 0.6667, 0.0699], ["N", 0.8333, 0.1667, 0.0699], ["Ga", 0.0, 0.5, 0.1122], ["Ga", 0.1667, 0.8333, 0.1122], ["Ga", 0.0, 0.0, 0.1122], ["Ga", 0.1667, 0.3333, 0.1122], ["Ga", 0.3333, 0.6667, 0.1122], ["Ga", 0.3333, 0.1667, 0.1122], ["Ga", 0.5, 0.5, 0.1122], ["Ga", 0.6667, 0.8333, 0.1122], ["Ga", 0.5, 0.0, 0.1122], ["Ga", 0.6667, 0.3333, 0.1122], ["Ga", 0.8333, 0.6667, 0.1122], ["Ga", 0.8333, 0.1667, 0.1122], ["N", 0.1667, 0.6667, 0.126], ["N", 0.3333, 1.0, 0.126], ["N", 0.1667, 0.1667, 0.126], ["N", 0.3333, 0.5, 0.126], ["N", 0.5, 0.8333, 0.126], ["N", 0.5, 0.3333, 0.126], ["N", 0.6667, 0.6667, 0.126], ["N", 0.8333, 1.0, 0.126], ["N", 0.6667, 0.1667, 0.126], ["N", 0.8333, 0.5, 0.126], ["N", 0.0, 0.8333, 0.126], ["N", 1.0, 0.3333, 0.126], ["Ga", 0.1667, 0.6667, 0.1682], ["Ga", 0.3333, 1.0, 0.1682], ["Ga", 0.1667, 0.1667, 0.1682], ["Ga", 0.3333, 0.5, 0.1682], ["Ga", 0.5, 0.8333, 0.1682], ["Ga", 0.5, 0.3333, 0.1682], ["Ga", 0.6667, 0.6667, 0.1682], ["Ga", 0.8333, 1.0, 0.1682], ["Ga", 0.6667, 0.1667, 0.1682], ["Ga", 0.8333, 0.5, 0.1682], ["Ga", 0.0, 0.8333, 0.1682], ["Ga", 1.0, 0.3333, 0.1682], ["N", 0.0, 0.5, 0.1821], ["N", 0.1667, 0.8333, 0.1821], ["N", 0.0, 0.0, 0.1821], ["N", 0.1667, 0.3333, 0.1821], ["N", 0.3333, 0.6667, 0.1821], ["N", 0.3333, 0.1667, 0.1821], ["N", 0.5, 0.5, 0.1821], ["N", 0.6667, 0.8333, 0.1821], ["N", 0.5, 0.0, 0.1821], ["N", 0.6667, 0.3333, 0.1821], ["N", 0.8333, 0.6667, 0.1821], ["N", 0.8333, 0.1667, 0.1821], ["Ga", 0.0, 0.5, 0.2243], ["Ga", 0.1667, 0.8333, 0.2243], ["Ga", 0.0, 0.0, 0.2243], ["Ga", 0.1667, 0.3333, 0.2243], ["Ga", 0.3333, 0.6667, 0.2243], ["Ga", 0.3333, 0.1667, 0.2243], ["Ga", 0.5, 0.5, 0.2243], ["Ga", 0.6667, 0.8333, 0.2243], ["Ga", 0.5, 0.0, 0.2243], ["Ga", 0.6667, 0.3333, 0.2243], ["Ga", 0.8333, 0.6667, 0.2243], ["Ga", 0.8333, 0.1667, 0.2243], ["N", 0.1667, 0.6667, 0.2381], ["N", 0.3333, 1.0, 0.2381], ["N", 0.1667, 0.1667, 0.2381], ["N", 0.3333, 0.5, 0.2381], ["N", 0.5, 0.8333, 0.2381], ["N", 0.5, 0.3333, 0.2381], ["N", 0.6667, 0.6667, 0.2381], ["N", 0.8333, 1.0, 0.2381], ["N", 0.6667, 0.1667, 0.2381], ["N", 0.8333, 0.5, 0.2381], ["N", 0.0, 0.8333, 0.2381], ["N", 1.0, 0.3333, 0.2381], ["H", 0.3333, 1.0, 0.2602], ["H", 0.1667, 0.1667, 0.2602], ["H", 0.3333, 0.5, 0.2602], ["H", 0.5, 0.8333, 0.2602], ["H", 0.6667, 0.6667, 0.2602], ["H", 0.6667, 0.1667, 0.2602], ["H", 0.8333, 0.5, 0.2602], ["H", 0.0, 0.8333, 0.2602], ["H", 1.0, 0.3333, 0.2602], ["O", 0.4938, 0.8482, 0.9103], ["O", 0.2853, 0.0011, 0.7545], ["Er", 0.8274, 0.697, 0.8783], ["O", 0.1501, 0.1242, 0.7855], ["O", 0.7885, 0.9263, 0.7542], ["Al", 0.5289, 0.0785, 0.8167], ["Er", 0.975, 0.2301, 0.8818], ["O", 0.464, 0.9733, 0.644], ["O", 0.4116, 0.1445, 0.8111], ["Al", 0.7879, 0.6604, 0.7971], ["O", 0.5749, 0.3139, 0.7122], ["O", 0.0294, 0.9982, 0.9614], ["O", 0.2319, 0.4676, 0.7007], ["Al", 0.4555, 0.2826, 0.8377], ["O", 0.626, 0.1417, 0.7445], ["O", 0.8088, 0.3463, 0.6937], ["Al", 0.8552, 0.3518, 0.947], ["O", 0.1385, 0.8181, 0.9604], ["O", 0.1797, 0.7234, 0.8068], ["O", 0.4532, 0.3018, 0.7633], ["O", 0.0743, 0.1415, 0.8515], ["O", 0.6904, 0.2112, 0.8012], ["Er", 0.2874, 0.8053, 0.9278], ["Al", 0.1592, 0.164, 0.9466], ["Er", 0.4429, 0.928, 0.7449], ["Al", 0.8214, 0.1839, 0.817], ["O", 0.556, 0.5217, 0.9583], ["Al", 0.4231, 0.1102, 0.9387], ["O", 0.3254, 0.6552, 0.958], ["O", 0.0127, 0.0053, 0.6454], ["O", 0.6608, 0.6446, 0.7722], ["O", 0.7251, 0.3882, 0.9618], ["O", 0.6297, 0.3601, 0.8492], ["Al", 0.8387, 0.0385, 0.7242], ["O", 0.8917, 0.5135, 0.7454], ["O", 0.0107, 0.4863, 0.9623], ["O", 0.7763, 0.6043, 0.7018], ["O", 0.0371, 0.8508, 0.7273], ["O", 0.6599, 0.8512, 0.9595], ["Al", 0.1425, 0.2949, 0.7166], ["O", 0.4699, 0.9177, 0.798], ["O", 0.458, 0.9941, 0.9609], ["O", 0.4756, 0.6727, 0.6896], ["O", 0.0671, 0.8851, 0.8453], ["O", 0.8451, 0.686, 0.9609], ["Al", 0.7952, 0.4293, 0.8316], ["O", 0.0665, 0.1807, 0.6852], ["Al", 0.9978, 0.833, 0.946], ["Al", 0.0487, 0.7417, 0.8246], ["Al", 0.0792, 0.2309, 0.7716], ["O", 0.6769, 0.7624, 0.8881], ["O", 0.9913, 0.8403, 0.9085], ["Al", 0.6359, 0.1791, 0.7071], ["O", 0.33, 0.1394, 0.6439], ["O", 0.7524, 0.004, 0.8259], ["Er", 0.1621, 0.0288, 0.8833], ["O", 0.3389, 0.2313, 0.8668], ["Al", 0.1847, 0.018, 0.725], ["O", 0.3533, 0.535, 0.9043], ["Al", 0.7088, 0.5242, 0.945], ["Al", 0.2214, 0.193, 0.6658], ["Al", 0.8492, 0.333, 0.6574], ["Al", 0.3395, 0.0018, 0.6647], ["Er", 0.9702, 0.9886, 0.817], ["O", 0.9695, 0.2053, 0.8], ["O", 0.2391, 0.2004, 0.7284], ["Al", 0.8795, 0.5205, 0.708], ["O", 0.5215, 0.7781, 0.7413], ["Er", 0.6784, 0.3425, 0.7623], ["O", 0.6959, 0.3305, 0.6437], ["Al", 0.137, 0.6397, 0.6607], ["Er", 0.9749, 0.8129, 0.6782], ["Er", 0.6817, 0.2457, 0.8827], ["Er", 0.5606, 0.8881, 0.6738], ["Al", 0.3167, 0.1423, 0.7786], ["O", 0.8556, 0.3106, 0.8454], ["O", 0.7266, 0.0715, 0.7002], ["O", 0.1113, 0.1736, 0.911], ["O", 0.8673, 0.189, 0.646], ["Er", 0.166, 0.4698, 0.9333], ["O", 0.7223, 0.9118, 0.645], ["O", 0.3823, 0.3468, 0.6842], ["O", 0.505, 0.5393, 0.6443], ["O", 0.8206, 0.1912, 0.9626], ["Er", 0.4147, 0.4819, 0.7796], ["O", 0.1784, 0.6278, 0.9001], ["Al", 0.2407, 0.3038, 0.8499], ["O", 0.2668, 0.7099, 0.7348], ["O", 0.8258, 0.6535, 0.6464], ["Er", 0.0844, 0.715, 0.7546], ["O", 0.5485, 0.0661, 0.8535], ["O", 0.1656, 0.3099, 0.9628], ["O", 0.3746, 0.7278, 0.8517], ["O", 0.9863, 0.1892, 0.7379], ["O", 0.9164, 0.3473, 0.9122], ["O", 0.9161, 0.5993, 0.8447], ["O", 0.3038, 0.004, 0.9125], ["O", 0.4252, 0.6622, 0.7988], ["Er", 0.6563, 0.0216, 0.9358], ["Er", 0.6016, 0.8934, 0.867], ["Al", 0.898, 0.0521, 0.6647], ["O", 0.0399, 0.6388, 0.6915], ["Al", 0.2784, 0.5872, 0.8762], ["O", 0.9714, 0.7627, 0.7918], ["O", 0.8442, 0.9226, 0.6961], ["O", 0.2104, 0.0194, 0.6871], ["O", 0.7312, 0.5266, 0.9083], ["O", 0.7703, 0.7715, 0.8222], ["Al", 0.3489, 0.4992, 0.6673], ["Al", 0.365, 0.6202, 0.7222], ["Al", 0.4251, 0.3339, 0.7223], ["O", 0.9976, 0.4874, 0.6437], ["O", 0.3251, 0.1731, 0.9586], ["O", 0.3706, 0.3688, 0.8218], ["O", 0.7514, 0.4859, 0.7998], ["O", 0.4617, 0.0205, 0.6965], ["O", 0.2286, 0.339, 0.6439], ["O", 0.5899, 0.1876, 0.9236], ["Al", 0.3445, 0.7457, 0.8147], ["O", 0.7545, 0.0821, 0.8917], ["O", 0.1788, 0.8175, 0.6484], ["Er", 0.6395, 0.8343, 0.7895], ["O", 0.2098, 0.3913, 0.7587], ["Er", 0.6257, 0.4618, 0.6681], ["Er", 0.6789, 0.717, 0.7265], ["Er", 0.5389, 0.6776, 0.9266], ["O", 0.1794, 0.4148, 0.8611], ["O", 0.4632, 0.5113, 0.7317], ["O", 0.2883, 0.6282, 0.6483]]}, "structure_after_r2scan": {"lattice_angstrom": [[9.567, 5.524, 0.0], [-9.567, 5.524, 0.0], [0.0, 0.0, 46.315]], "sites_fractional": [["Ga", 0.997, 0.4948, 0.6033], ["Ga", 0.1665, 0.831, 0.6066], ["Ga", 0.0014, 0.9968, 0.6056], ["Ga", 0.1712, 0.3315, 0.6063], ["Ga", 0.3264, 0.6597, 0.6079], ["Ga", 0.3332, 0.1638, 0.6049], ["Ga", 0.4982, 0.5065, 0.6058], ["Ga", 0.6735, 0.8389, 0.6077], ["Ga", 0.4949, 0.9939, 0.6056], ["Ga", 0.6664, 0.3296, 0.6044], ["Ga", 0.8303, 0.6624, 0.6076], ["Ga", 0.8355, 0.1628, 0.6055], ["N", 0.1649, 0.6648, 0.5924], ["N", 0.3306, 0.9958, 0.5913], ["N", 0.1669, 0.1637, 0.5916], ["N", 0.3313, 0.5008, 0.5914], ["N", 0.4978, 0.8264, 0.5938], ["N", 0.5003, 0.3354, 0.5929], ["N", 0.6689, 0.6707, 0.5925], ["N", 0.8375, 0.0007, 0.5913], ["N", 0.6656, 0.1605, 0.5923], ["N", 0.8317, 0.4978, 0.5912], ["N", 0.9997, 0.8286, 0.5929], ["N", 0.0024, 0.33, 0.5919], ["Ga", 0.1674, 0.6672, 0.5499], ["Ga", 0.3326, 0.9992, 0.5495], ["Ga", 0.1663, 0.1663, 0.5498], ["Ga", 0.333, 0.5005, 0.5498], ["Ga", 0.4998, 0.8315, 0.5509], ["Ga", 0.4999, 0.3341, 0.5501], ["Ga", 0.6675, 0.668, 0.5505], ["Ga", 0.8338, 0.9999, 0.5496], ["Ga", 0.6666, 0.1654, 0.5499], ["Ga", 0.8331, 0.5007, 0.5495], ["Ga", 0.9999, 0.8324, 0.5504], ["Ga", 0.0008, 0.3324, 0.5497], ["N", 0.0, 0.5, 0.5359], ["N", 0.1667, 0.8333, 0.5359], ["N", 0.0, 0.0, 0.5359], ["N", 0.1667, 0.3333, 0.5359], ["N", 0.3333, 0.6667, 0.5359], ["N", 0.3333, 0.1667, 0.5359], ["N", 0.5, 0.5, 0.5359], ["N", 0.6667, 0.8333, 0.5359], ["N", 0.5, 0.0, 0.5359], ["N", 0.6667, 0.3333, 0.5359], ["N", 0.8333, 0.6667, 0.5359], ["N", 0.8333, 0.1667, 0.5359], ["Ga", 0.0, 0.5, 0.4937], ["Ga", 0.1667, 0.8333, 0.4937], ["Ga", 0.0, 0.0, 0.4937], ["Ga", 0.1667, 0.3333, 0.4937], ["Ga", 0.3333, 0.6667, 0.4937], ["Ga", 0.3333, 0.1667, 0.4937], ["Ga", 0.5, 0.5, 0.4937], ["Ga", 0.6667, 0.8333, 0.4937], ["Ga", 0.5, 0.0, 0.4937], ["Ga", 0.6667, 0.3333, 0.4937], ["Ga", 0.8333, 0.6667, 0.4937], ["Ga", 0.8333, 0.1667, 0.4937], ["N", 0.1667, 0.6667, 0.4798], ["N", 0.3333, 1.0, 0.4798], ["N", 0.1667, 0.1667, 0.4798], ["N", 0.3333, 0.5, 0.4798], ["N", 0.5, 0.8333, 0.4798], ["N", 0.5, 0.3333, 0.4798], ["N", 0.6667, 0.6667, 0.4798], ["N", 0.8333, 1.0, 0.4798], ["N", 0.6667, 0.1667, 0.4798], ["N", 0.8333, 0.5, 0.4798], ["N", 0.0, 0.8333, 0.4798], ["N", 1.0, 0.3333, 0.4798], ["Ga", 0.1667, 0.6667, 0.4376], ["Ga", 0.3333, 1.0, 0.4376], ["Ga", 0.1667, 0.1667, 0.4376], ["Ga", 0.3333, 0.5, 0.4376], ["Ga", 0.5, 0.8333, 0.4376], ["Ga", 0.5, 0.3333, 0.4376], ["Ga", 0.6667, 0.6667, 0.4376], ["Ga", 0.8333, 1.0, 0.4376], ["Ga", 0.6667, 0.1667, 0.4376], ["Ga", 0.8333, 0.5, 0.4376], ["Ga", 0.0, 0.8333, 0.4376], ["Ga", 1.0, 0.3333, 0.4376], ["N", 0.0, 0.5, 0.4238], ["N", 0.1667, 0.8333, 0.4238], ["N", 0.0, 0.0, 0.4238], ["N", 0.1667, 0.3333, 0.4238], ["N", 0.3333, 0.6667, 0.4238], ["N", 0.3333, 0.1667, 0.4238], ["N", 0.5, 0.5, 0.4238], ["N", 0.6667, 0.8333, 0.4238], ["N", 0.5, 0.0, 0.4238], ["N", 0.6667, 0.3333, 0.4238], ["N", 0.8333, 0.6667, 0.4238], ["N", 0.8333, 0.1667, 0.4238], ["Ga", 0.0, 0.5, 0.3815], ["Ga", 0.1667, 0.8333, 0.3815], ["Ga", 0.0, 0.0, 0.3815], ["Ga", 0.1667, 0.3333, 0.3815], ["Ga", 0.3333, 0.6667, 0.3815], ["Ga", 0.3333, 0.1667, 0.3815], ["Ga", 0.5, 0.5, 0.3815], ["Ga", 0.6667, 0.8333, 0.3815], ["Ga", 0.5, 0.0, 0.3815], ["Ga", 0.6667, 0.3333, 0.3815], ["Ga", 0.8333, 0.6667, 0.3815], ["Ga", 0.8333, 0.1667, 0.3815], ["N", 0.1667, 0.6667, 0.3677], ["N", 0.3333, 1.0, 0.3677], ["N", 0.1667, 0.1667, 0.3677], ["N", 0.3333, 0.5, 0.3677], ["N", 0.5, 0.8333, 0.3677], ["N", 0.5, 0.3333, 0.3677], ["N", 0.6667, 0.6667, 0.3677], ["N", 0.8333, 1.0, 0.3677], ["N", 0.6667, 0.1667, 0.3677], ["N", 0.8333, 0.5, 0.3677], ["N", 0.0, 0.8333, 0.3677], ["N", 1.0, 0.3333, 0.3677], ["H", 0.3333, 1.0, 0.3457], ["H", 0.1667, 0.1667, 0.3457], ["H", 0.3333, 0.5, 0.3457], ["H", 0.5, 0.8333, 0.3457], ["H", 0.6667, 0.6667, 0.3457], ["H", 0.6667, 0.1667, 0.3457], ["H", 0.8333, 0.5, 0.3457], ["H", 0.0, 0.8333, 0.3457], ["H", 1.0, 0.3333, 0.3457], ["Ga", 0.004, 0.5035, 0.0012], ["Ga", 0.1645, 0.8322, 0.9994], ["Ga", 0.0013, 0.001, 0.0013], ["Ga", 0.1668, 0.3336, 0.0013], ["Ga", 0.3327, 0.6681, 0.9978], ["Ga", 0.3337, 0.1693, 0.9995], ["Ga", 0.5048, 0.5051, 0.9983], ["Ga", 0.6659, 0.8347, 0.9971], ["Ga", 0.4934, 0.9993, 0.9998], ["Ga", 0.6729, 0.3397, 0.0003], ["Ga", 0.8357, 0.6716, 0.0022], ["Ga", 0.833, 0.1696, 0.0009], ["N", 0.1696, 0.6699, 0.014], ["N", 0.3292, 0.0014, 0.0135], ["N", 0.1687, 0.1676, 0.0144], ["N", 0.3368, 0.5026, 0.0126], ["N", 0.4994, 0.8351, 0.0126], ["N", 0.5024, 0.3358, 0.0124], ["N", 0.6679, 0.6718, 0.0139], ["N", 0.8333, 0.0013, 0.0128], ["N", 0.6624, 0.1676, 0.0136], ["N", 0.8369, 0.5046, 0.0149], ["N", 0.0019, 0.8361, 0.0148], ["N", 0.0007, 0.3337, 0.0149], ["Ga", 0.1677, 0.6674, 0.0559], ["Ga", 0.3326, 0.0, 0.0558], ["Ga", 0.1672, 0.1667, 0.0563], ["Ga", 0.3345, 0.5012, 0.0553], ["Ga", 0.4999, 0.8332, 0.0551], ["Ga", 0.5003, 0.3339, 0.0554], ["Ga", 0.6664, 0.6678, 0.0558], ["Ga", 0.8326, 0.9995, 0.0555], ["Ga", 0.6655, 0.1666, 0.0559], ["Ga", 0.8341, 0.5006, 0.0566], ["Ga", 0.0007, 0.8336, 0.0565], ["Ga", 0.0001, 0.3333, 0.0565], ["N", 0.0, 0.5, 0.0699], ["N", 0.1667, 0.8333, 0.0699], ["N", 0.0, 0.0, 0.0699], ["N", 0.1667, 0.3333, 0.0699], ["N", 0.3333, 0.6667, 0.0699], ["N", 0.3333, 0.1667, 0.0699], ["N", 0.5, 0.5, 0.0699], ["N", 0.6667, 0.8333, 0.0699], ["N", 0.5, 0.0, 0.0699], ["N", 0.6667, 0.3333, 0.0699], ["N", 0.8333, 0.6667, 0.0699], ["N", 0.8333, 0.1667, 0.0699], ["Ga", 0.0, 0.5, 0.1122], ["Ga", 0.1667, 0.8333, 0.1122], ["Ga", 0.0, 0.0, 0.1122], ["Ga", 0.1667, 0.3333, 0.1122], ["Ga", 0.3333, 0.6667, 0.1122], ["Ga", 0.3333, 0.1667, 0.1122], ["Ga", 0.5, 0.5, 0.1122], ["Ga", 0.6667, 0.8333, 0.1122], ["Ga", 0.5, 0.0, 0.1122], ["Ga", 0.6667, 0.3333, 0.1122], ["Ga", 0.8333, 0.6667, 0.1122], ["Ga", 0.8333, 0.1667, 0.1122], ["N", 0.1667, 0.6667, 0.126], ["N", 0.3333, 1.0, 0.126], ["N", 0.1667, 0.1667, 0.126], ["N", 0.3333, 0.5, 0.126], ["N", 0.5, 0.8333, 0.126], ["N", 0.5, 0.3333, 0.126], ["N", 0.6667, 0.6667, 0.126], ["N", 0.8333, 1.0, 0.126], ["N", 0.6667, 0.1667, 0.126], ["N", 0.8333, 0.5, 0.126], ["N", 0.0, 0.8333, 0.126], ["N", 1.0, 0.3333, 0.126], ["Ga", 0.1667, 0.6667, 0.1682], ["Ga", 0.3333, 1.0, 0.1682], ["Ga", 0.1667, 0.1667, 0.1682], ["Ga", 0.3333, 0.5, 0.1682], ["Ga", 0.5, 0.8333, 0.1682], ["Ga", 0.5, 0.3333, 0.1682], ["Ga", 0.6667, 0.6667, 0.1682], ["Ga", 0.8333, 1.0, 0.1682], ["Ga", 0.6667, 0.1667, 0.1682], ["Ga", 0.8333, 0.5, 0.1682], ["Ga", 0.0, 0.8333, 0.1682], ["Ga", 1.0, 0.3333, 0.1682], ["N", 0.0, 0.5, 0.1821], ["N", 0.1667, 0.8333, 0.1821], ["N", 0.0, 0.0, 0.1821], ["N", 0.1667, 0.3333, 0.1821], ["N", 0.3333, 0.6667, 0.1821], ["N", 0.3333, 0.1667, 0.1821], ["N", 0.5, 0.5, 0.1821], ["N", 0.6667, 0.8333, 0.1821], ["N", 0.5, 0.0, 0.1821], ["N", 0.6667, 0.3333, 0.1821], ["N", 0.8333, 0.6667, 0.1821], ["N", 0.8333, 0.1667, 0.1821], ["Ga", 0.0, 0.5, 0.2243], ["Ga", 0.1667, 0.8333, 0.2243], ["Ga", 0.0, 0.0, 0.2243], ["Ga", 0.1667, 0.3333, 0.2243], ["Ga", 0.3333, 0.6667, 0.2243], ["Ga", 0.3333, 0.1667, 0.2243], ["Ga", 0.5, 0.5, 0.2243], ["Ga", 0.6667, 0.8333, 0.2243], ["Ga", 0.5, 0.0, 0.2243], ["Ga", 0.6667, 0.3333, 0.2243], ["Ga", 0.8333, 0.6667, 0.2243], ["Ga", 0.8333, 0.1667, 0.2243], ["N", 0.1667, 0.6667, 0.2381], ["N", 0.3333, 1.0, 0.2381], ["N", 0.1667, 0.1667, 0.2381], ["N", 0.3333, 0.5, 0.2381], ["N", 0.5, 0.8333, 0.2381], ["N", 0.5, 0.3333, 0.2381], ["N", 0.6667, 0.6667, 0.2381], ["N", 0.8333, 1.0, 0.2381], ["N", 0.6667, 0.1667, 0.2381], ["N", 0.8333, 0.5, 0.2381], ["N", 0.0, 0.8333, 0.2381], ["N", 1.0, 0.3333, 0.2381], ["H", 0.3333, 1.0, 0.2602], ["H", 0.1667, 0.1667, 0.2602], ["H", 0.3333, 0.5, 0.2602], ["H", 0.5, 0.8333, 0.2602], ["H", 0.6667, 0.6667, 0.2602], ["H", 0.6667, 0.1667, 0.2602], ["H", 0.8333, 0.5, 0.2602], ["H", 0.0, 0.8333, 0.2602], ["H", 1.0, 0.3333, 0.2602], ["O", 0.491, 0.8417, 0.9094], ["O", 0.2726, 0.9911, 0.7544], ["Er", 0.8241, 0.7037, 0.8776], ["O", 0.1336, 0.1109, 0.7858], ["O", 0.7713, 0.9145, 0.754], ["Al", 0.5126, 0.0659, 0.8151], ["Er", 0.9683, 0.2234, 0.8827], ["O", 0.4546, 0.9677, 0.6443], ["O", 0.397, 0.1339, 0.8106], ["Al", 0.774, 0.6514, 0.7962], ["O", 0.5645, 0.3072, 0.7123], ["O", 0.0285, 0.9964, 0.9611], ["O", 0.2203, 0.4607, 0.7011], ["Al", 0.4411, 0.2724, 0.8371], ["O", 0.6084, 0.1322, 0.7452], ["O", 0.7975, 0.3389, 0.6944], ["Al", 0.8498, 0.3454, 0.9464], ["O", 0.139, 0.8167, 0.9597], ["O", 0.1668, 0.7148, 0.8081], ["O", 0.4419, 0.2941, 0.7634], ["O", 0.0591, 0.1328, 0.8514], ["O", 0.6746, 0.2002, 0.8005], ["Er", 0.2892, 0.8029, 0.9276], ["Al", 0.1572, 0.1619, 0.9457], ["Er", 0.4287, 0.9176, 0.7454], ["Al", 0.8059, 0.1742, 0.8165], ["O", 0.5504, 0.5242, 0.9596], ["Al", 0.4202, 0.1067, 0.9373], ["O", 0.3114, 0.6549, 0.9584], ["O", 0.0001, 0.9962, 0.6456], ["O", 0.6462, 0.6358, 0.7714], ["O", 0.7207, 0.388, 0.9603], ["O", 0.6136, 0.3464, 0.8499], ["Al", 0.8254, 0.0288, 0.7244], ["O", 0.8763, 0.5075, 0.746], ["O", 0.0039, 0.4789, 0.9623], ["O", 0.7616, 0.5986, 0.7021], ["O", 0.0251, 0.8414, 0.7271], ["O", 0.6557, 0.8442, 0.9577], ["Al", 0.1322, 0.2874, 0.7171], ["O", 0.455, 0.9053, 0.7966], ["O", 0.4588, 0.9927, 0.9597], ["O", 0.463, 0.6696, 0.6898], ["O", 0.0472, 0.8764, 0.8454], ["O", 0.846, 0.6856, 0.9616], ["Al", 0.7791, 0.4228, 0.8321], ["O", 0.0574, 0.174, 0.6854], ["Al", 0.9971, 0.8309, 0.9457], ["Al", 0.0338, 0.7338, 0.8247], ["Al", 0.066, 0.2205, 0.7718], ["O", 0.6784, 0.7715, 0.8848], ["O", 0.9855, 0.8365, 0.9082], ["Al", 0.622, 0.1703, 0.7078], ["O", 0.3206, 0.134, 0.6443], ["O", 0.7351, 0.9936, 0.825], ["Er", 0.1515, 0.0208, 0.8829], ["O", 0.3232, 0.2191, 0.8658], ["Al", 0.1733, 0.0084, 0.7247], ["O", 0.3532, 0.5351, 0.9048], ["Al", 0.7026, 0.5285, 0.9462], ["Al", 0.2129, 0.1884, 0.6663], ["Al", 0.8385, 0.328, 0.658], ["Al", 0.3278, 0.9943, 0.665], ["Er", 0.9542, 0.9826, 0.8171], ["O", 0.9546, 0.1951, 0.7999], ["O", 0.2292, 0.1908, 0.7283], ["Al", 0.8641, 0.5136, 0.7086], ["O", 0.5058, 0.7683, 0.7418], ["Er", 0.6644, 0.333, 0.7627], ["O", 0.6867, 0.3293, 0.6442], ["Al", 0.1251, 0.6336, 0.6612], ["Er", 0.961, 0.8047, 0.6788], ["Er", 0.6613, 0.2168, 0.8794], ["Er", 0.5501, 0.8847, 0.6743], ["Al", 0.3023, 0.1334, 0.7781], ["O", 0.8391, 0.3011, 0.845], ["O", 0.7112, 0.0613, 0.701], ["O", 0.1031, 0.1623, 0.9102], ["O", 0.8568, 0.1838, 0.6466], ["Er", 0.1637, 0.4723, 0.9335], ["O", 0.7094, 0.9071, 0.6454], ["O", 0.3725, 0.3412, 0.6845], ["O", 0.4968, 0.5331, 0.645], ["O", 0.8087, 0.1829, 0.962], ["Er", 0.4046, 0.4739, 0.7791], ["O", 0.1772, 0.6266, 0.9006], ["Al", 0.2265, 0.2935, 0.8493], ["O", 0.2513, 0.7032, 0.7351], ["O", 0.8153, 0.6479, 0.6468], ["Er", 0.0692, 0.7081, 0.7544], ["O", 0.5285, 0.0479, 0.852], ["O", 0.1625, 0.308, 0.9618], ["O", 0.3685, 0.7184, 0.8513], ["O", 0.9737, 0.1797, 0.738], ["O", 0.922, 0.3438, 0.9127], ["O", 0.8982, 0.5927, 0.845], ["O", 0.2973, 0.9984, 0.9116], ["O", 0.4112, 0.6508, 0.7979], ["Er", 0.651, 0.014, 0.9345], ["Er", 0.5902, 0.8853, 0.8658], ["Al", 0.8878, 0.045, 0.6649], ["O", 0.0236, 0.6315, 0.6914], ["Al", 0.2737, 0.5812, 0.8766], ["O", 0.9579, 0.7484, 0.7913], ["O", 0.8337, 0.9155, 0.6962], ["O", 0.1976, 0.0102, 0.687], ["O", 0.701, 0.5592, 0.9101], ["O", 0.7597, 0.7682, 0.8201], ["Al", 0.3385, 0.4938, 0.6677], ["Al", 0.3511, 0.6151, 0.7224], ["Al", 0.4147, 0.3269, 0.7225], ["O", 0.987, 0.4816, 0.6439], ["O", 0.3236, 0.1706, 0.9578], ["O", 0.3565, 0.359, 0.8211], ["O", 0.7312, 0.4746, 0.8001], ["O", 0.4482, 0.0102, 0.697], ["O", 0.2198, 0.3343, 0.6441], ["O", 0.5868, 0.1829, 0.9217], ["Al", 0.3315, 0.7344, 0.8144], ["O", 0.7458, 0.0762, 0.8902], ["O", 0.168, 0.8112, 0.6486], ["Er", 0.6253, 0.8223, 0.7892], ["O", 0.1996, 0.3787, 0.7587], ["Er", 0.6162, 0.4576, 0.6687], ["Er", 0.6616, 0.7089, 0.7267], ["Er", 0.5505, 0.6709, 0.9231], ["O", 0.1705, 0.4063, 0.8626], ["O", 0.4515, 0.5041, 0.7317], ["O", 0.2768, 0.6222, 0.6484]]}, "definitions": "The barrier for holes is the channel's valence edge less the insulator's, and that for electrons is the insulator's conduction edge less the channel's. By our own rule, the glass's valence edge passes over one filled level for every 20 anions, which in oxides usually puts it 0.2 to 0.7 eV under the highest, and with nitrogen can put it further. Its conduction edge passes over up to as many empty levels that are spread over fewer than ten atoms.", "run_times": ["r²SCAN and HSE06 on the channel's crystal in our DFT code (4 atoms): 11 s on 16 vCPUs (Intel Xeon).", "melt, quench and vibrations of the glass with PET-MAD, 6 runs (110 atoms): 2,093 to 2,158 s each on 4 vCPUs (AMD EPYC).", "r²SCAN relaxation of the glass in our DFT code, 6 runs (110 atoms): 193 to 524 s each on 16 vCPUs (AMD EPYC, Intel Xeon).", "levels of the glass in our DFT code, once with HSE06 and twice with dielectric-dependent PBE0, 6 runs (110 atoms): 209 to 415 s each on 16 vCPUs (AMD EPYC, Intel Xeon).", "melt and quench of the insulator on the channel with PET-MAD, 10 runs (297 atoms): 701 to 1,843 s each on 16 vCPUs (AMD EPYC, Intel Xeon).", "r²SCAN relaxation of the stack in our DFT code, 10 runs (387 atoms): 411 to 1,306 s each on 16 vCPUs (Intel Xeon)."]}